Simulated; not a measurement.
{"formula": "KHoSiS4", "space_group": "P2_1", "property": "electric field gradients and quadrupole couplings", "method": {"name": "r²SCAN", "program": "our DFT code", "known_error": "In our tests on 74 crystals, 83 quadrupole couplings of various elements lay typically 10% from the measured ones, and within 25% four times in five, though small ones can be far off."}, "notes": ["The gradients are for atoms at rest. Vzz is the tensor's principal value of largest size. A coupling is the size of eQVzz/h, for the isotope's tabulated quadrupole moment Q (Stone, IAEA, INDC(NDS)-0833, 2021). A site's number counts its element's sites in the structure's order.", "Any hyperfine field from the 4f moments of Ho is left out.", "The remaining notes are on the crystal's structure and ground state.", "Ho is calculated as trivalent, with its 4f electrons held in the core, so their moment and levels are left out. Its PAW file is pslibrary's, regenerated with an added f projector that was set by agreement with VASP.", "The gap in r²SCAN is usually too narrow, but the 4f levels that are left out, above all Pr's and Tb's, can really lie inside a wide gap, and make the real one narrower still."], "caution": "Some of these results are doubtful; see the notes after them.", "structure": {"cell": {"a": 6.375, "b": 6.6, "c": 8.584, "beta": 107.44}, "sites": [["K", "2a", 0.2323, 0, 0.4353], ["Ho", "2a", 0.2706, 0.0216, 0.9502], ["Si", "2a", 0.2779, 0.484, 0.1739], ["S", "2a", 0.0772, 0.4282, 0.9318], ["S", "2a", 0.08, 0.4851, 0.3298], ["S", "2a", 0.4761, 0.7492, 0.2], ["S", "2a", 0.48, 0.752, 0.78]], "relaxed_in": "r²SCAN", "starting_structure": "a guess, made by putting other elements into another crystal's structure, and relaxing or resizing it with learned potentials"}, "values": {"sites": {"K": {"Vzz_1e21_V_per_m2": 0.88, "asymmetry": 0.45, "Vzz_axis": "at 53° to its shortest bond (to S)", "isotope": "39K", "quadrupole_coupling_size_MHz": 1.28, "highest_NQR_line_MHz": 0.659}, "Ho": {"Vzz_1e21_V_per_m2": null}, "Si": {"Vzz_1e21_V_per_m2": -1.08, "asymmetry": 0.64}, "S1": {"Vzz_1e21_V_per_m2": 8.59, "asymmetry": 0.43, "isotope": "33S", "quadrupole_coupling_size_MHz": 14.4, "highest_NQR_line_MHz": 7.43}, "S2": {"Vzz_1e21_V_per_m2": 10.1, "asymmetry": 0.33, "isotope": "33S", "quadrupole_coupling_size_MHz": 16.9, "highest_NQR_line_MHz": 8.61}, "S3": {"Vzz_1e21_V_per_m2": 8.91, "asymmetry": 0.1, "isotope": "33S", "quadrupole_coupling_size_MHz": 14.9, "highest_NQR_line_MHz": 7.48}, "S4": {"Vzz_1e21_V_per_m2": 8.13, "asymmetry": 0.19, "isotope": "33S", "quadrupole_coupling_size_MHz": 13.6, "highest_NQR_line_MHz": 6.86}}}, "ground_state": {"method": "r²SCAN", "program": "our DFT code", "energy_above_hull_meV_per_atom": 0, "magnetic_order_without_4f_moments": "none"}, "notes_on_the_results": {"notes": ["In 10²¹ V/m², Vzz comes out as +7.85 (asymmetry 0.83) at Ho. That isn't given as a value, since the 4f electrons are frozen as a round shell, which leaves out their own gradient.", "Where the asymmetry is near 1, Vzz's sign and axis say little."]}, "run_times": {"this_property": ["Our DFT code, r²SCAN single point with electric field gradients (14 atoms, 120 k-points): 10 s on 16 vCPUs (Intel Xeon)."]}}